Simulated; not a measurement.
{"formula": "Hf2MoO6", "space_group": "P-1", "property": "dielectric response", "method": {"name": "r²SCAN+U (U = 2.7 eV on Mo) finite displacements for the vibrations and the Born charges, by forces and Berry phases, and HSE06 perturbation theory for the electronic permittivity, at 0 K, in its magnetic order", "program": "dft", "known_error": "In our tests of this method on magnetic insulators in which HSE06 gave a value, most of them with a U, the electronic permittivity was typically 5% from the measured one (12 crystals, whose mean errors reached 10%), and the static one typically 7% (15, many measured at room temperature, whose mean errors reached 21%), but no tested crystal had a moment on a 4d or 5d metal."}, "notes": ["The indices and the reflectance, at normal incidence, hold well below the gap and above the vibrations, and the polarisability is by Clausius and Mossotti's relation. A single permittivity is a mean over directions, and the single index and the reflectance follow from the mean electronic permittivity. The principal indices are listed lowest first, and the birefringence is their spread.", "Tensors have x along a and y in the plane of a and b, and a Born tensor is that of the atom at its site's listed position, with a row for each direction of the field. An element's sites are numbered in the structure's order.", "The listed frequencies are harmonic, at Γ and transverse, with each degenerate set given once. Stability away from Γ wasn't calculated.", "The values leave out spin–orbit coupling.", "The remaining notes are on the crystal's structure and ground state.", "The gap in r²SCAN+U may be too narrow, but a U on Mo or W can also open a gap in a crystal that is really a metal.", "r²SCAN+U can choose the wrong magnetic order, or give one to a crystal that really has none."], "caution": "Some of these results are doubtful; see the notes after them.", "values": {"static_permittivity": 20.1, "electronic_permittivity": 5.36, "ionic_permittivity": 14.7, "refractive_index": 2.32, "principal_refractive_indices": [2.149, 2.283, 2.502], "birefringence": 0.352, "reflectance_below_the_gap": 0.157, "electronic_polarisability_Å3_per_formula_unit": 14.2, "static_permittivity_tensor": [[20.3, -3.1, 3.3], [-3.1, 18.3, 0.9], [3.3, 0.9, 21.7]], "electronic_permittivity_tensor": [[6.16, -0.32, 0.22], [-0.32, 4.78, 0.17], [0.22, 0.17, 5.15]], "born_charges_e": [{"site": "Hf", "mean": 5.35, "tensor": [[5.2, -0.17, 0.3], [-0.02, 5.1, -0.24], [-0.01, -0.04, 5.74]]}, {"site": "Mo", "mean": 5.17, "tensor": [[6.3, -1.05, 0.69], [-0.85, 4.38, 1.3], [0.71, 0.81, 4.84]]}, {"site": "O1", "mean": -2.74, "tensor": [[-2.85, 0.24, 0.01], [0.12, -2.34, -1.43], [-0.01, -1.24, -3.05]]}, {"site": "O2", "mean": -2.63, "tensor": [[-2.36, -0.01, -0.15], [-0.01, -2.83, -0.22], [-0.01, -0.14, -2.71]]}, {"site": "O3", "mean": -2.56, "tensor": [[-3.15, 0.46, -0.5], [0.34, -2.13, 1.23], [-0.33, 1.01, -2.41]]}], "infrared_active_frequencies_cm-1": [131, 181, 266, 280, 303, 327, 343, 402, 474, 528, 544, 708], "permittivity_that_each_adds": [0.38, 0.5, 1.48, 2.33, 2.33, 1.8, 2.11, 2.19, 0.86, 0.36, 0.28, 0.11], "other_optical_frequencies_cm-1": [121, 141, 214, 239, 359, 453, 461, 487, 545, 576, 615, 783], "highest_polar_longitudinal_frequency_cm-1": 786}, "structure": {"cell": {"a": 3.314, "b": 4.043, "c": 7.915, "alpha": 75.58, "beta": 78.78, "gamma": 89.8}, "sites": [["Hf", "2i", 0.3222, 0.328, 0.3442], ["Mo", "1a", 0, 0, 0], ["O", "2i", 0.1175, 0.7941, 0.7888], ["O", "2i", 0.266, 0.7556, 0.4641], ["O", "2i", 0.4236, 0.7302, 0.1182]], "relaxed_in": "r²SCAN+U (U = 2.7 eV on Mo)", "starting_structure": "a calculated one from the Alexandria database"}, "ground_state": {"method": "r²SCAN+U", "program": "dft", "energy_above_hull_meV_per_atom": 76, "magnetic_order": "ferromagnetic", "kind_of_order_is_decided_in_this_method": false}, "notes_on_the_results": {"notes": ["Perturbation theory here doesn't take r²SCAN with spin, so the electronic permittivity is HSE06's, on the same structure. The field's k-mesh was a little too coarse. So HSE06's response is corrected by half of the change that PBEsol+U shows from that mesh to a converged one, since HSE06's electronic permittivity changed by about that share in our tests. Uncorrected, the mean electronic permittivity is 5.32.", "Of the 14.7 that the ions add to the mean permittivity, 2.33 comes from the vibration at 303 cm⁻¹ (kinetic energy 57% O and 41% Mo), 2.33 from that at 280 cm⁻¹ (70% O and 29% Mo) and 2.19 from that at 402 cm⁻¹ (83% O and 15% Mo). The lowest vibration that adds 0.1 or more is at 131 cm⁻¹ (66% Mo, 22% Hf and 12% O), and adds 0.38. The polar vibrations' mean frequency, weighted by what each adds and taken over inverse squares, is 296 cm⁻¹.", "The lowest optical vibration's kinetic energy is 97% Hf, and the highest one's 98% O.", "The structure's symmetry forbids piezoelectricity.", "For comparison, the crystal was relaxed again and calculated wholly in PBEsol, with a U of 4.38 eV on Mo. Its volume there is 0.9% smaller. That gives a mean electronic permittivity of 6.04 and a static one of 20.3, with the lowest vibration at 119 cm⁻¹. That relaxation, and any run in PBEsol with phonons or Berry phases, count in this record's times, but not in its values.", "The remaining notes are on the crystal's structure and ground state.", "The magnetic order is undecided, since the lowest states are too close to rank with confidence.", "The gap depends on the order: in r²SCAN+U and on the same k-points, another state, with opposed spins and no net moment, has a gap that is 0.16 eV wider.", "A U works against bonds between atoms of Mo or W, and favours moments in their place: in our tests with r²SCAN, it removed the pairs of MoO₂'s measured structure, and took the real La₂Mo₂O₇ from 9 to 67 meV per atom above the hull. Here such atoms have moments and lie near enough to bond, so those moments, the structure and any gap may be false, and the crystal may seem more stable than it is."]}, "run_times": {"this_property": ["r²SCAN+U finite-difference Γ-point phonons with their ground state (9 atoms, 144 k-points, spin-polarised): 7.2 min on 16 vCPUs (AMD EPYC).", "r²SCAN+U single point with Berry-phase polarisation, 28 runs (9 atoms, 252 k-points, spin-polarised): 38 to 84 s each on 16 vCPUs (AMD EPYC), summing to 25 min.", "HSE06 single point (9 atoms, 48 k-points, spin-polarised): 93 s on 16 vCPUs (AMD EPYC).", "HSE06 DFPT permittivity and Born charges with their ground state (9 atoms, 48 k-points, spin-polarised): 14 min on 16 vCPUs (AMD EPYC).", "PBEsol+U single point, 6 runs (9 atoms, spin-polarised): from 7 s (48 k-points, light settings) to 14 s (108 k-points) on 4 vCPUs (AMD EPYC), summing to 59 s.", "PBEsol+U single point (9 atoms, 384 k-points, spin-polarised): 17 s on 16 vCPUs (AMD EPYC).", "PBEsol+U search for the lowest filling of the orbitals, 3 runs (9 atoms, 32 k-points, spin-polarised, light settings): 7 to 25 s each on 4 vCPUs (AMD EPYC), summing to 39 s.", "PBEsol+U single point with band energies, 6 runs (9 atoms, 384 k-points, spin-polarised): from 13 s (bands at 15 k-points) to 28 s (bands at 326 k-points) on 16 vCPUs (AMD EPYC), summing to 1.8 min.", "PBEsol+U DFPT permittivity and Born charges with their ground state, 2 runs (9 atoms, spin-polarised): 47 s (48 k-points) and 2.4 min (144 k-points, 192-point k-mesh for the field's response in a reduced basis, 336-point k-mesh for the sum of the electric susceptibility) on 16 vCPUs (AMD EPYC).", "PBEsol+U relaxation, 2 runs (9 atoms, spin-polarised): 18 s (108 k-points, 9 steps) and 18 s (384 k-points, 2 steps) on 16 vCPUs (AMD EPYC).", "PBEsol+U DFPT Γ-point phonons, permittivity and Born charges with their ground state (9 atoms, 144 k-points, 192-point k-mesh for the field's response in a reduced basis, 336-point k-mesh for the sum of the electric susceptibility, spin-polarised): 7.6 min on 16 vCPUs (AMD EPYC).", "Together these used 17 vCPU-hours."]}}